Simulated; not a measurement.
{"material": "amorphous Ta₀.₉La₀.₁O₁.₄₆N₀.₆₃ on GaN", "family": "amorphous insulators on GaN and silicon carbide", "design": {"channel": "GaN", "host": "Ta", "guest": "La", "share": 0.1, "nitrogen": 0.3}, "what": "one periodic stack of amorphous Ta₀.₉La₀.₁O₁.₄₆N₀.₆₃ and GaN(0001), with two interfaces", "formula": "Ga120La3Ta31H18N144O55", "method": "Quenched from the melt with the learned potential PET-MAD, and partly relaxed in r²SCAN with the channel's inner planes held. The barriers use this stack's line-up, HSE06 edges for the channel, and dielectric-dependent PBE0 edges for the vibrating glass. The channel is two mirrored halves, whose backs are capped with hydrogen and face each other across a gap.", "check_against_measurements": {"summary": "Barriers for holes were compared with 18 photoemission values from three groups, mostly of simple oxides on GaN. A change of insulator within one group's values was 0.63 eV off, against 1.03 eV for predicting no change, but among the metal oxides alone it was hardly better than predicting no change. Barriers for electrons failed the same check (1.6 eV off, no better than no change), and oxynitrides, the interface's own dipole and the other properties are unchecked.", "properties": {"barrier for holes": {"bar": "missed, with an error in a change of 0.63 eV, where 0.5 was allowed and predicting no change gives 1.03", "least_change_taken_as_resolved": "0.65 eV"}}, "failed": {"barrier for electrons": "an error in a change of 1.63 eV, against a bar of 0.50 and 1.60 for predicting no change"}}, "known_limit": "Against 12 measured cases on GaN and SiC, ten of this method's conduction edges were within about 0.8 eV, as often high as low. MgO's was about 3 eV too low, and that of an oxide of Al and Ti 1.5 eV too high. So a change in the barrier for electrons between insulators was no better than predicting none.", "caveats": ["By our own rule, a cell is partly crystallised if its cations' strongest Bragg peak is over half a perfect crystal's. Glassy ones have 0.15 to 0.4 of it, and some lie between.", "The hybrid's gaps of these glasses can miss those of real films by about 2 eV either way. Silica's is 9.9 eV against a measured 8.9 (Afanas'ev and Stesmans, 2000), and MgO's barriers on GaN are 2.3 eV for holes and 0.1 for electrons, against a measured 1.2 and 2.8 (Supardan and colleagues, 2019)."], "against_photoemission": "This very pair wasn't compared. In the check's Ta₂O₅ on GaN, the insulator's conduction edge over the channel's valence edge is 0.78 eV above one group's measured value, and the barrier for holes is 0.44 eV above one group's measured value. Nitrogen moves the valence edge, and this design may miss by another amount.", "quench_ps": 13.8, "partly_crystallised": false, "strongest_bragg_peak_of_the_cations": 0.266, "barriers_ev": {"electrons": 0.317, "holes": 0.502}, "r2scan_gap_at_one_k_point_ev": 2.177, "largest_force_left_ev_angstrom": 0.076, "structure_from_learned_potential": {"lattice_angstrom": [[9.567, 5.524, 0.0], [-9.567, 5.524, 0.0], [0.0, 0.0, 46.617]], "sites_fractional": [["Ga", 0.0018, 0.5034, 0.599], ["Ga", 0.1705, 0.8335, 0.6025], ["Ga", 0.0023, 0.9984, 0.5999], ["Ga", 0.1594, 0.3287, 0.6055], ["Ga", 0.3317, 0.6628, 0.6008], ["Ga", 0.3332, 0.1664, 0.5993], ["Ga", 0.5003, 0.5, 0.5998], ["Ga", 0.6669, 0.8299, 0.6019], ["Ga", 0.4997, 0.9978, 0.6023], ["Ga", 0.6666, 0.3346, 0.6019], ["Ga", 0.8347, 0.6642, 0.6025], ["Ga", 0.8307, 0.1646, 0.6024], ["N", 0.1698, 0.6686, 0.587], ["N", 0.3357, 0.0003, 0.5878], ["N", 0.1659, 0.1691, 0.5885], ["N", 0.3267, 0.4929, 0.5892], ["N", 0.5004, 0.8307, 0.5882], ["N", 0.5011, 0.3328, 0.5867], ["N", 0.6687, 0.6662, 0.5876], ["N", 0.8337, 0.0001, 0.5881], ["N", 0.6652, 0.1658, 0.589], ["N", 0.8314, 0.4987, 0.5869], ["N", 0.0031, 0.8305, 0.5879], ["N", 0.9976, 0.3311, 0.589], ["Ga", 0.1674, 0.6677, 0.5457], ["Ga", 0.3337, 0.9995, 0.5461], ["Ga", 0.1665, 0.1679, 0.5463], ["Ga", 0.3315, 0.4983, 0.5466], ["Ga", 0.5003, 0.8331, 0.5463], ["Ga", 0.5009, 0.3334, 0.5455], ["Ga", 0.6676, 0.667, 0.5461], ["Ga", 0.8331, 0.0001, 0.5462], ["Ga", 0.6664, 0.1667, 0.5466], ["Ga", 0.8325, 0.5, 0.5458], ["Ga", 0.0006, 0.8322, 0.5462], ["Ga", 0.0, 0.3325, 0.5466], ["N", 0.0, 0.5, 0.5324], ["N", 0.1667, 0.8333, 0.5324], ["N", 0.0, 0.0, 0.5324], ["N", 0.1667, 0.3333, 0.5324], ["N", 0.3333, 0.6667, 0.5324], ["N", 0.3333, 0.1667, 0.5324], ["N", 0.5, 0.5, 0.5324], ["N", 0.6667, 0.8333, 0.5324], ["N", 0.5, 0.0, 0.5324], ["N", 0.6667, 0.3333, 0.5324], ["N", 0.8333, 0.6667, 0.5324], ["N", 0.8333, 0.1667, 0.5324], ["Ga", 0.0, 0.5, 0.4904], ["Ga", 0.1667, 0.8333, 0.4904], ["Ga", 0.0, 0.0, 0.4904], ["Ga", 0.1667, 0.3333, 0.4904], ["Ga", 0.3333, 0.6667, 0.4904], ["Ga", 0.3333, 0.1667, 0.4904], ["Ga", 0.5, 0.5, 0.4904], ["Ga", 0.6667, 0.8333, 0.4904], ["Ga", 0.5, 0.0, 0.4904], ["Ga", 0.6667, 0.3333, 0.4904], ["Ga", 0.8333, 0.6667, 0.4904], ["Ga", 0.8333, 0.1667, 0.4904], ["N", 0.1667, 0.6667, 0.4767], ["N", 0.3333, 1.0, 0.4767], ["N", 0.1667, 0.1667, 0.4767], ["N", 0.3333, 0.5, 0.4767], ["N", 0.5, 0.8333, 0.4767], ["N", 0.5, 0.3333, 0.4767], ["N", 0.6667, 0.6667, 0.4767], ["N", 0.8333, 1.0, 0.4767], ["N", 0.6667, 0.1667, 0.4767], ["N", 0.8333, 0.5, 0.4767], ["N", 0.0, 0.8333, 0.4767], ["N", 1.0, 0.3333, 0.4767], ["Ga", 0.1667, 0.6667, 0.4347], ["Ga", 0.3333, 1.0, 0.4347], ["Ga", 0.1667, 0.1667, 0.4347], ["Ga", 0.3333, 0.5, 0.4347], ["Ga", 0.5, 0.8333, 0.4347], ["Ga", 0.5, 0.3333, 0.4347], ["Ga", 0.6667, 0.6667, 0.4347], ["Ga", 0.8333, 1.0, 0.4347], ["Ga", 0.6667, 0.1667, 0.4347], ["Ga", 0.8333, 0.5, 0.4347], ["Ga", 0.0, 0.8333, 0.4347], ["Ga", 1.0, 0.3333, 0.4347], ["N", 0.0, 0.5, 0.421], ["N", 0.1667, 0.8333, 0.421], ["N", 0.0, 0.0, 0.421], ["N", 0.1667, 0.3333, 0.421], ["N", 0.3333, 0.6667, 0.421], ["N", 0.3333, 0.1667, 0.421], ["N", 0.5, 0.5, 0.421], ["N", 0.6667, 0.8333, 0.421], ["N", 0.5, 0.0, 0.421], ["N", 0.6667, 0.3333, 0.421], ["N", 0.8333, 0.6667, 0.421], ["N", 0.8333, 0.1667, 0.421], ["Ga", 0.0, 0.5, 0.379], ["Ga", 0.1667, 0.8333, 0.379], ["Ga", 0.0, 0.0, 0.379], ["Ga", 0.1667, 0.3333, 0.379], ["Ga", 0.3333, 0.6667, 0.379], ["Ga", 0.3333, 0.1667, 0.379], ["Ga", 0.5, 0.5, 0.379], ["Ga", 0.6667, 0.8333, 0.379], ["Ga", 0.5, 0.0, 0.379], ["Ga", 0.6667, 0.3333, 0.379], ["Ga", 0.8333, 0.6667, 0.379], ["Ga", 0.8333, 0.1667, 0.379], ["N", 0.1667, 0.6667, 0.3653], ["N", 0.3333, 1.0, 0.3653], ["N", 0.1667, 0.1667, 0.3653], ["N", 0.3333, 0.5, 0.3653], ["N", 0.5, 0.8333, 0.3653], ["N", 0.5, 0.3333, 0.3653], ["N", 0.6667, 0.6667, 0.3653], ["N", 0.8333, 1.0, 0.3653], ["N", 0.6667, 0.1667, 0.3653], ["N", 0.8333, 0.5, 0.3653], ["N", 0.0, 0.8333, 0.3653], ["N", 1.0, 0.3333, 0.3653], ["H", 0.3333, 1.0, 0.3434], ["H", 0.1667, 0.1667, 0.3434], ["H", 0.3333, 0.5, 0.3434], ["H", 0.5, 0.8333, 0.3434], ["H", 0.6667, 0.6667, 0.3434], ["H", 0.6667, 0.1667, 0.3434], ["H", 0.8333, 0.5, 0.3434], ["H", 0.0, 0.8333, 0.3434], ["H", 1.0, 0.3333, 0.3434], ["Ga", 0.9958, 0.4989, 0.0015], ["Ga", 0.1808, 0.8274, 0.9995], ["Ga", 0.0008, 0.0007, 0.9992], ["Ga", 0.1655, 0.3476, 0.0025], ["Ga", 0.3256, 0.6749, 0.0003], ["Ga", 0.335, 0.169, 0.0005], ["Ga", 0.4916, 0.4998, 0.001], ["Ga", 0.6654, 0.8303, 0.9984], ["Ga", 0.4985, 0.0017, 0.9959], ["Ga", 0.667, 0.336, 0.0044], ["Ga", 0.8354, 0.6645, 0.9962], ["Ga", 0.8342, 0.1718, 0.999], ["N", 0.1573, 0.6588, 0.0166], ["N", 0.3356, 0.0031, 0.0134], ["N", 0.1673, 0.1743, 0.0122], ["N", 0.3351, 0.5106, 0.0157], ["N", 0.5045, 0.8382, 0.0123], ["N", 0.4959, 0.3354, 0.0145], ["N", 0.6688, 0.6651, 0.0124], ["N", 0.8325, 0.0004, 0.0115], ["N", 0.6653, 0.1643, 0.0136], ["N", 0.8326, 0.505, 0.015], ["N", 0.0064, 0.8322, 0.0107], ["N", 0.9945, 0.3326, 0.0155], ["Ga", 0.1657, 0.6656, 0.0569], ["Ga", 0.3344, 1.0, 0.0553], ["Ga", 0.1669, 0.1676, 0.0552], ["Ga", 0.3341, 0.5021, 0.0566], ["Ga", 0.5011, 0.8346, 0.0546], ["Ga", 0.4989, 0.3336, 0.0562], ["Ga", 0.6678, 0.6666, 0.0547], ["Ga", 0.8328, 0.0001, 0.0547], ["Ga", 0.6662, 0.1646, 0.0554], ["Ga", 0.8343, 0.5022, 0.0561], ["Ga", 0.0009, 0.8319, 0.0542], ["Ga", 0.9988, 0.3333, 0.0565], ["N", 0.0, 0.5, 0.0694], ["N", 0.1667, 0.8333, 0.0694], ["N", 0.0, 0.0, 0.0694], ["N", 0.1667, 0.3333, 0.0694], ["N", 0.3333, 0.6667, 0.0694], ["N", 0.3333, 0.1667, 0.0694], ["N", 0.5, 0.5, 0.0694], ["N", 0.6667, 0.8333, 0.0694], ["N", 0.5, 0.0, 0.0694], ["N", 0.6667, 0.3333, 0.0694], ["N", 0.8333, 0.6667, 0.0694], ["N", 0.8333, 0.1667, 0.0694], ["Ga", 0.0, 0.5, 0.1114], ["Ga", 0.1667, 0.8333, 0.1114], ["Ga", 0.0, 0.0, 0.1114], ["Ga", 0.1667, 0.3333, 0.1114], ["Ga", 0.3333, 0.6667, 0.1114], ["Ga", 0.3333, 0.1667, 0.1114], ["Ga", 0.5, 0.5, 0.1114], ["Ga", 0.6667, 0.8333, 0.1114], ["Ga", 0.5, 0.0, 0.1114], ["Ga", 0.6667, 0.3333, 0.1114], ["Ga", 0.8333, 0.6667, 0.1114], ["Ga", 0.8333, 0.1667, 0.1114], ["N", 0.1667, 0.6667, 0.1252], ["N", 0.3333, 1.0, 0.1252], ["N", 0.1667, 0.1667, 0.1252], ["N", 0.3333, 0.5, 0.1252], ["N", 0.5, 0.8333, 0.1252], ["N", 0.5, 0.3333, 0.1252], ["N", 0.6667, 0.6667, 0.1252], ["N", 0.8333, 1.0, 0.1252], ["N", 0.6667, 0.1667, 0.1252], ["N", 0.8333, 0.5, 0.1252], ["N", 0.0, 0.8333, 0.1252], ["N", 1.0, 0.3333, 0.1252], ["Ga", 0.1667, 0.6667, 0.1671], ["Ga", 0.3333, 1.0, 0.1671], ["Ga", 0.1667, 0.1667, 0.1671], ["Ga", 0.3333, 0.5, 0.1671], ["Ga", 0.5, 0.8333, 0.1671], ["Ga", 0.5, 0.3333, 0.1671], ["Ga", 0.6667, 0.6667, 0.1671], ["Ga", 0.8333, 1.0, 0.1671], ["Ga", 0.6667, 0.1667, 0.1671], ["Ga", 0.8333, 0.5, 0.1671], ["Ga", 0.0, 0.8333, 0.1671], ["Ga", 1.0, 0.3333, 0.1671], ["N", 0.0, 0.5, 0.1809], ["N", 0.1667, 0.8333, 0.1809], ["N", 0.0, 0.0, 0.1809], ["N", 0.1667, 0.3333, 0.1809], ["N", 0.3333, 0.6667, 0.1809], ["N", 0.3333, 0.1667, 0.1809], ["N", 0.5, 0.5, 0.1809], ["N", 0.6667, 0.8333, 0.1809], ["N", 0.5, 0.0, 0.1809], ["N", 0.6667, 0.3333, 0.1809], ["N", 0.8333, 0.6667, 0.1809], ["N", 0.8333, 0.1667, 0.1809], ["Ga", 0.0, 0.5, 0.2229], ["Ga", 0.1667, 0.8333, 0.2229], ["Ga", 0.0, 0.0, 0.2229], ["Ga", 0.1667, 0.3333, 0.2229], ["Ga", 0.3333, 0.6667, 0.2229], ["Ga", 0.3333, 0.1667, 0.2229], ["Ga", 0.5, 0.5, 0.2229], ["Ga", 0.6667, 0.8333, 0.2229], ["Ga", 0.5, 0.0, 0.2229], ["Ga", 0.6667, 0.3333, 0.2229], ["Ga", 0.8333, 0.6667, 0.2229], ["Ga", 0.8333, 0.1667, 0.2229], ["N", 0.1667, 0.6667, 0.2366], ["N", 0.3333, 1.0, 0.2366], ["N", 0.1667, 0.1667, 0.2366], ["N", 0.3333, 0.5, 0.2366], ["N", 0.5, 0.8333, 0.2366], ["N", 0.5, 0.3333, 0.2366], ["N", 0.6667, 0.6667, 0.2366], ["N", 0.8333, 1.0, 0.2366], ["N", 0.6667, 0.1667, 0.2366], ["N", 0.8333, 0.5, 0.2366], ["N", 0.0, 0.8333, 0.2366], ["N", 1.0, 0.3333, 0.2366], ["H", 0.3333, 1.0, 0.2585], ["H", 0.1667, 0.1667, 0.2585], ["H", 0.3333, 0.5, 0.2585], ["H", 0.5, 0.8333, 0.2585], ["H", 0.6667, 0.6667, 0.2585], ["H", 0.6667, 0.1667, 0.2585], ["H", 0.8333, 0.5, 0.2585], ["H", 0.0, 0.8333, 0.2585], ["H", 1.0, 0.3333, 0.2585], ["O", 0.1037, 0.2975, 0.6455], ["N", 0.9023, 0.2659, 0.7695], ["O", 0.656, 0.7551, 0.7896], ["O", 0.9995, 0.5315, 0.6373], ["O", 0.2571, 0.846, 0.878], ["N", 0.3334, 0.6325, 0.9179], ["Ta", 0.4868, 0.3337, 0.6583], ["Ta", 0.9576, 0.7095, 0.9221], ["N", 0.9059, 0.8193, 0.6994], ["Ta", 0.3371, 0.8027, 0.6628], ["O", 0.2254, 0.8497, 0.6405], ["N", 0.1972, 0.1157, 0.8981], ["Ta", 0.9259, 0.3788, 0.935], ["O", 0.506, 0.8432, 0.6864], ["N", 0.5459, 0.3846, 0.9197], ["N", 0.1635, 0.1028, 0.7111], ["O", 0.7912, 0.0329, 0.8029], ["Ta", 0.6303, 0.6275, 0.9415], ["O", 0.3156, 0.8097, 0.8227], ["Ta", 0.0893, 0.2842, 0.762], ["O", 0.3503, 0.1867, 0.6386], ["N", 0.9693, 0.8765, 0.811], ["O", 0.8923, 0.3086, 0.8297], ["La", 0.5093, 0.8554, 0.7902], ["O", 0.34, 0.145, 0.96], ["Ta", 0.0838, 0.3701, 0.8353], ["O", 0.7504, 0.2865, 0.915], ["O", 0.6478, 0.7897, 0.9586], ["O", 0.3247, 0.6609, 0.6408], ["N", 0.6205, 0.6733, 0.9015], ["Ta", 0.5332, 0.4705, 0.8325], ["N", 0.4505, 0.4989, 0.9601], ["O", 0.9359, 0.8522, 0.753], ["O", 0.0609, 0.3646, 0.9118], ["O", 0.4468, 0.12, 0.9021], ["O", 0.1753, 0.2507, 0.9376], ["N", 0.1373, 0.8591, 0.9338], ["O", 0.3894, 0.9657, 0.7261], ["O", 0.4827, 0.2033, 0.6909], ["O", 0.5061, 0.4302, 0.7937], ["Ta", 0.1877, 0.7132, 0.8505], ["Ta", 0.668, 0.9684, 0.6664], ["N", 0.854, 0.0183, 0.6853], ["O", 0.8755, 0.2332, 0.9609], ["N", 0.8827, 0.0453, 0.8993], ["Ta", 0.3995, 0.2832, 0.8934], ["O", 0.7715, 0.8468, 0.8469], ["La", 0.3678, 0.8669, 0.9267], ["O", 0.8105, 0.1482, 0.6433], ["N", 0.5467, 0.845, 0.8797], ["O", 0.1604, 0.3884, 0.7985], ["O", 0.9114, 0.3659, 0.68], ["N", 0.4697, 0.307, 0.8543], ["Ta", 0.2365, 0.7874, 0.737], ["Ta", 0.3216, 0.2713, 0.7218], ["O", 0.0117, 0.0015, 0.9598], ["Ta", 0.4426, 0.6431, 0.8854], ["Ta", 0.8301, 0.9037, 0.7848], ["O", 0.7279, 0.5779, 0.8382], ["Ta", 0.6166, 0.3856, 0.7658], ["O", 0.2258, 0.7365, 0.6967], ["O", 0.4143, 0.3902, 0.691], ["N", 0.0793, 0.1132, 0.7709], ["N", 0.6916, 0.8394, 0.6427], ["O", 0.015, 0.6815, 0.8388], ["O", 0.2752, 0.0691, 0.8168], ["Ta", 0.7358, 0.8716, 0.885], ["O", 0.674, 0.1125, 0.7034], ["Ta", 0.8848, 0.7535, 0.8469], ["O", 0.972, 0.5604, 0.9084], ["O", 0.8143, 0.5418, 0.6979], ["O", 0.1903, 0.5438, 0.8566], ["N", 0.0903, 0.2356, 0.8557], ["O", 0.5107, 0.972, 0.6423], ["O", 0.6266, 0.084, 0.7631], ["O", 0.4479, 0.5699, 0.8448], ["Ta", 0.8606, 0.8406, 0.6592], ["N", 0.9949, 0.2218, 0.7195], ["O", 0.3322, 0.416, 0.895], ["O", 0.0083, 0.979, 0.6391], ["O", 0.7138, 0.5707, 0.7511], ["N", 0.8141, 0.6584, 0.9532], ["Ta", 0.2819, 0.4542, 0.9386], ["N", 0.9086, 0.7802, 0.8871], ["Ta", 0.9641, 0.236, 0.6733], ["Ta", 0.0665, 0.1954, 0.8967], ["O", 0.7033, 0.3212, 0.7381], ["O", 0.4984, 0.4849, 0.6387], ["O", 0.532, 0.0577, 0.9562], ["O", 0.2042, 0.8953, 0.7666], ["O", 0.5866, 0.0628, 0.8197], ["Ta", 0.9674, 0.0034, 0.7205], ["N", 0.7935, 0.9723, 0.7466], ["O", 0.1779, 0.4594, 0.9696], ["O", 0.6914, 0.3316, 0.7963], ["O", 0.302, 0.7953, 0.973], ["N", 0.6707, 0.3594, 0.6435], ["Ta", 0.8773, 0.6773, 0.7277], ["O", 0.0328, 0.6653, 0.7383], ["N", 0.8445, 0.6686, 0.6438], ["O", 0.6704, 0.348, 0.9659], ["N", 0.4437, 0.2411, 0.7483], ["La", 0.4271, 0.0578, 0.8505], ["Ta", 0.5823, 0.2379, 0.9346], ["Ta", 0.7987, 0.1388, 0.7364], ["O", 0.2659, 0.3838, 0.742], ["Ta", 0.7572, 0.1972, 0.8003], ["O", 0.9775, 0.5207, 0.9625], ["Ta", 0.8466, 0.4961, 0.66], ["Ta", 0.1399, 0.9898, 0.7899], ["O", 0.3257, 0.7182, 0.7577], ["Ta", 0.172, 0.0503, 0.9387], ["Ta", 0.5362, 0.1505, 0.7234]]}, "structure_after_r2scan": {"lattice_angstrom": [[9.567, 5.524, 0.0], [-9.567, 5.524, 0.0], [0.0, 0.0, 46.617]], "sites_fractional": [["Ga", 0.0019, 0.5033, 0.5995], ["Ga", 0.171, 0.8335, 0.6022], ["Ga", 0.0031, 0.9982, 0.5998], ["Ga", 0.1613, 0.3296, 0.6048], ["Ga", 0.3322, 0.6631, 0.6011], ["Ga", 0.3337, 0.1656, 0.5998], ["Ga", 0.5006, 0.4986, 0.6004], ["Ga", 0.6668, 0.8301, 0.6021], ["Ga", 0.5004, 0.9981, 0.6019], ["Ga", 0.667, 0.3336, 0.6025], ["Ga", 0.835, 0.6642, 0.6023], ["Ga", 0.832, 0.1649, 0.602], ["N", 0.1699, 0.6679, 0.5871], ["N", 0.3364, 0.0004, 0.5877], ["N", 0.1672, 0.169, 0.5884], ["N", 0.3287, 0.4941, 0.5892], ["N", 0.5007, 0.8309, 0.5882], ["N", 0.5018, 0.332, 0.587], ["N", 0.668, 0.6656, 0.5879], ["N", 0.8344, 0.0, 0.588], ["N", 0.6662, 0.166, 0.5889], ["N", 0.8313, 0.4979, 0.5872], ["N", 0.0036, 0.8304, 0.5877], ["N", 0.9987, 0.3318, 0.5888], ["Ga", 0.1674, 0.6676, 0.5458], ["Ga", 0.3338, 0.9997, 0.546], ["Ga", 0.1669, 0.1679, 0.5463], ["Ga", 0.332, 0.4986, 0.5467], ["Ga", 0.5003, 0.8331, 0.5463], ["Ga", 0.501, 0.3333, 0.5458], ["Ga", 0.6674, 0.6669, 0.5462], ["Ga", 0.8331, 0.0, 0.5462], ["Ga", 0.6665, 0.167, 0.5466], ["Ga", 0.8323, 0.4998, 0.5459], ["Ga", 0.0006, 0.8321, 0.5461], ["Ga", 0.0001, 0.3328, 0.5465], ["N", 0.0, 0.5, 0.5324], ["N", 0.1667, 0.8333, 0.5324], ["N", 0.0, 0.0, 0.5324], ["N", 0.1667, 0.3333, 0.5324], ["N", 0.3333, 0.6667, 0.5324], ["N", 0.3333, 0.1667, 0.5324], ["N", 0.5, 0.5, 0.5324], ["N", 0.6667, 0.8333, 0.5324], ["N", 0.5, 0.0, 0.5324], ["N", 0.6667, 0.3333, 0.5324], ["N", 0.8333, 0.6667, 0.5324], ["N", 0.8333, 0.1667, 0.5324], ["Ga", 0.0, 0.5, 0.4904], ["Ga", 0.1667, 0.8333, 0.4904], ["Ga", 0.0, 0.0, 0.4904], ["Ga", 0.1667, 0.3333, 0.4904], ["Ga", 0.3333, 0.6667, 0.4904], ["Ga", 0.3333, 0.1667, 0.4904], ["Ga", 0.5, 0.5, 0.4904], ["Ga", 0.6667, 0.8333, 0.4904], ["Ga", 0.5, 0.0, 0.4904], ["Ga", 0.6667, 0.3333, 0.4904], ["Ga", 0.8333, 0.6667, 0.4904], ["Ga", 0.8333, 0.1667, 0.4904], ["N", 0.1667, 0.6667, 0.4767], ["N", 0.3333, 1.0, 0.4767], ["N", 0.1667, 0.1667, 0.4767], ["N", 0.3333, 0.5, 0.4767], ["N", 0.5, 0.8333, 0.4767], ["N", 0.5, 0.3333, 0.4767], ["N", 0.6667, 0.6667, 0.4767], ["N", 0.8333, 1.0, 0.4767], ["N", 0.6667, 0.1667, 0.4767], ["N", 0.8333, 0.5, 0.4767], ["N", 0.0, 0.8333, 0.4767], ["N", 1.0, 0.3333, 0.4767], ["Ga", 0.1667, 0.6667, 0.4347], ["Ga", 0.3333, 1.0, 0.4347], ["Ga", 0.1667, 0.1667, 0.4347], ["Ga", 0.3333, 0.5, 0.4347], ["Ga", 0.5, 0.8333, 0.4347], ["Ga", 0.5, 0.3333, 0.4347], ["Ga", 0.6667, 0.6667, 0.4347], ["Ga", 0.8333, 1.0, 0.4347], ["Ga", 0.6667, 0.1667, 0.4347], ["Ga", 0.8333, 0.5, 0.4347], ["Ga", 0.0, 0.8333, 0.4347], ["Ga", 1.0, 0.3333, 0.4347], ["N", 0.0, 0.5, 0.421], ["N", 0.1667, 0.8333, 0.421], ["N", 0.0, 0.0, 0.421], ["N", 0.1667, 0.3333, 0.421], ["N", 0.3333, 0.6667, 0.421], ["N", 0.3333, 0.1667, 0.421], ["N", 0.5, 0.5, 0.421], ["N", 0.6667, 0.8333, 0.421], ["N", 0.5, 0.0, 0.421], ["N", 0.6667, 0.3333, 0.421], ["N", 0.8333, 0.6667, 0.421], ["N", 0.8333, 0.1667, 0.421], ["Ga", 0.0, 0.5, 0.379], ["Ga", 0.1667, 0.8333, 0.379], ["Ga", 0.0, 0.0, 0.379], ["Ga", 0.1667, 0.3333, 0.379], ["Ga", 0.3333, 0.6667, 0.379], ["Ga", 0.3333, 0.1667, 0.379], ["Ga", 0.5, 0.5, 0.379], ["Ga", 0.6667, 0.8333, 0.379], ["Ga", 0.5, 0.0, 0.379], ["Ga", 0.6667, 0.3333, 0.379], ["Ga", 0.8333, 0.6667, 0.379], ["Ga", 0.8333, 0.1667, 0.379], ["N", 0.1667, 0.6667, 0.3653], ["N", 0.3333, 1.0, 0.3653], ["N", 0.1667, 0.1667, 0.3653], ["N", 0.3333, 0.5, 0.3653], ["N", 0.5, 0.8333, 0.3653], ["N", 0.5, 0.3333, 0.3653], ["N", 0.6667, 0.6667, 0.3653], ["N", 0.8333, 1.0, 0.3653], ["N", 0.6667, 0.1667, 0.3653], ["N", 0.8333, 0.5, 0.3653], ["N", 0.0, 0.8333, 0.3653], ["N", 1.0, 0.3333, 0.3653], ["H", 0.3333, 1.0, 0.3434], ["H", 0.1667, 0.1667, 0.3434], ["H", 0.3333, 0.5, 0.3434], ["H", 0.5, 0.8333, 0.3434], ["H", 0.6667, 0.6667, 0.3434], ["H", 0.6667, 0.1667, 0.3434], ["H", 0.8333, 0.5, 0.3434], ["H", 0.0, 0.8333, 0.3434], ["H", 1.0, 0.3333, 0.3434], ["Ga", 0.9967, 0.5007, 0.0017], ["Ga", 0.1797, 0.8274, 0.0003], ["Ga", 0.9989, 0.0014, 1.0], ["Ga", 0.1678, 0.3498, 0.0032], ["Ga", 0.3198, 0.668, 0.9996], ["Ga", 0.3316, 0.1659, 0.0011], ["Ga", 0.492, 0.4989, 0.0013], ["Ga", 0.6631, 0.8336, 0.0001], ["Ga", 0.4946, 0.9986, 0.9963], ["Ga", 0.6708, 0.3351, 0.001], ["Ga", 0.8348, 0.6669, 0.9967], ["Ga", 0.8351, 0.1717, 0.9991], ["N", 0.1572, 0.659, 0.0172], ["N", 0.3348, 0.0027, 0.0142], ["N", 0.1664, 0.1746, 0.0127], ["N", 0.3377, 0.5092, 0.0167], ["N", 0.4988, 0.8352, 0.0127], ["N", 0.4998, 0.3335, 0.0128], ["N", 0.6679, 0.6668, 0.0126], ["N", 0.8319, 0.0014, 0.0125], ["N", 0.665, 0.164, 0.013], ["N", 0.8307, 0.5042, 0.0143], ["N", 0.006, 0.8334, 0.0111], ["N", 0.9957, 0.334, 0.0154], ["Ga", 0.1659, 0.6656, 0.0572], ["Ga", 0.3344, 0.9998, 0.0557], ["Ga", 0.1667, 0.1678, 0.0554], ["Ga", 0.3344, 0.5022, 0.057], ["Ga", 0.4995, 0.8339, 0.0548], ["Ga", 0.5004, 0.3335, 0.0554], ["Ga", 0.6675, 0.6668, 0.0549], ["Ga", 0.8327, 0.0005, 0.0551], ["Ga", 0.6659, 0.1652, 0.0549], ["Ga", 0.8333, 0.5014, 0.0557], ["Ga", 0.0008, 0.8319, 0.0544], ["Ga", 0.9989, 0.3335, 0.0565], ["N", 0.0, 0.5, 0.0694], ["N", 0.1667, 0.8333, 0.0694], ["N", 0.0, 0.0, 0.0694], ["N", 0.1667, 0.3333, 0.0694], ["N", 0.3333, 0.6667, 0.0694], ["N", 0.3333, 0.1667, 0.0694], ["N", 0.5, 0.5, 0.0694], ["N", 0.6667, 0.8333, 0.0694], ["N", 0.5, 0.0, 0.0694], ["N", 0.6667, 0.3333, 0.0694], ["N", 0.8333, 0.6667, 0.0694], ["N", 0.8333, 0.1667, 0.0694], ["Ga", 0.0, 0.5, 0.1114], ["Ga", 0.1667, 0.8333, 0.1114], ["Ga", 0.0, 0.0, 0.1114], ["Ga", 0.1667, 0.3333, 0.1114], ["Ga", 0.3333, 0.6667, 0.1114], ["Ga", 0.3333, 0.1667, 0.1114], ["Ga", 0.5, 0.5, 0.1114], ["Ga", 0.6667, 0.8333, 0.1114], ["Ga", 0.5, 0.0, 0.1114], ["Ga", 0.6667, 0.3333, 0.1114], ["Ga", 0.8333, 0.6667, 0.1114], ["Ga", 0.8333, 0.1667, 0.1114], ["N", 0.1667, 0.6667, 0.1252], ["N", 0.3333, 1.0, 0.1252], ["N", 0.1667, 0.1667, 0.1252], ["N", 0.3333, 0.5, 0.1252], ["N", 0.5, 0.8333, 0.1252], ["N", 0.5, 0.3333, 0.1252], ["N", 0.6667, 0.6667, 0.1252], ["N", 0.8333, 1.0, 0.1252], ["N", 0.6667, 0.1667, 0.1252], ["N", 0.8333, 0.5, 0.1252], ["N", 0.0, 0.8333, 0.1252], ["N", 1.0, 0.3333, 0.1252], ["Ga", 0.1667, 0.6667, 0.1671], ["Ga", 0.3333, 1.0, 0.1671], ["Ga", 0.1667, 0.1667, 0.1671], ["Ga", 0.3333, 0.5, 0.1671], ["Ga", 0.5, 0.8333, 0.1671], ["Ga", 0.5, 0.3333, 0.1671], ["Ga", 0.6667, 0.6667, 0.1671], ["Ga", 0.8333, 1.0, 0.1671], ["Ga", 0.6667, 0.1667, 0.1671], ["Ga", 0.8333, 0.5, 0.1671], ["Ga", 0.0, 0.8333, 0.1671], ["Ga", 1.0, 0.3333, 0.1671], ["N", 0.0, 0.5, 0.1809], ["N", 0.1667, 0.8333, 0.1809], ["N", 0.0, 0.0, 0.1809], ["N", 0.1667, 0.3333, 0.1809], ["N", 0.3333, 0.6667, 0.1809], ["N", 0.3333, 0.1667, 0.1809], ["N", 0.5, 0.5, 0.1809], ["N", 0.6667, 0.8333, 0.1809], ["N", 0.5, 0.0, 0.1809], ["N", 0.6667, 0.3333, 0.1809], ["N", 0.8333, 0.6667, 0.1809], ["N", 0.8333, 0.1667, 0.1809], ["Ga", 0.0, 0.5, 0.2229], ["Ga", 0.1667, 0.8333, 0.2229], ["Ga", 0.0, 0.0, 0.2229], ["Ga", 0.1667, 0.3333, 0.2229], ["Ga", 0.3333, 0.6667, 0.2229], ["Ga", 0.3333, 0.1667, 0.2229], ["Ga", 0.5, 0.5, 0.2229], ["Ga", 0.6667, 0.8333, 0.2229], ["Ga", 0.5, 0.0, 0.2229], ["Ga", 0.6667, 0.3333, 0.2229], ["Ga", 0.8333, 0.6667, 0.2229], ["Ga", 0.8333, 0.1667, 0.2229], ["N", 0.1667, 0.6667, 0.2366], ["N", 0.3333, 1.0, 0.2366], ["N", 0.1667, 0.1667, 0.2366], ["N", 0.3333, 0.5, 0.2366], ["N", 0.5, 0.8333, 0.2366], ["N", 0.5, 0.3333, 0.2366], ["N", 0.6667, 0.6667, 0.2366], ["N", 0.8333, 1.0, 0.2366], ["N", 0.6667, 0.1667, 0.2366], ["N", 0.8333, 0.5, 0.2366], ["N", 0.0, 0.8333, 0.2366], ["N", 1.0, 0.3333, 0.2366], ["H", 0.3333, 1.0, 0.2585], ["H", 0.1667, 0.1667, 0.2585], ["H", 0.3333, 0.5, 0.2585], ["H", 0.5, 0.8333, 0.2585], ["H", 0.6667, 0.6667, 0.2585], ["H", 0.6667, 0.1667, 0.2585], ["H", 0.8333, 0.5, 0.2585], ["H", 0.0, 0.8333, 0.2585], ["H", 1.0, 0.3333, 0.2585], ["O", 0.1112, 0.304, 0.6445], ["N", 0.9276, 0.2921, 0.768], ["O", 0.6553, 0.7864, 0.7872], ["O", 0.9993, 0.5313, 0.6378], ["O", 0.2641, 0.8468, 0.8759], ["N", 0.3396, 0.6358, 0.9186], ["Ta", 0.4846, 0.3243, 0.6594], ["Ta", 0.9391, 0.7096, 0.9213], ["N", 0.8928, 0.8189, 0.6989], ["Ta", 0.3428, 0.8097, 0.662], ["O", 0.2257, 0.8496, 0.64], ["N", 0.1891, 0.1195, 0.8997], ["Ta", 0.9095, 0.3766, 0.9367], ["O", 0.5106, 0.85, 0.6863], ["N", 0.5355, 0.363, 0.9216], ["N", 0.1642, 0.0888, 0.7124], ["O", 0.8303, 0.0664, 0.8038], ["Ta", 0.6273, 0.648, 0.9437], ["O", 0.3306, 0.825, 0.8196], ["Ta", 0.1126, 0.2972, 0.7633], ["O", 0.3495, 0.1782, 0.6392], ["N", 0.9684, 0.8802, 0.8091], ["O", 0.9042, 0.3252, 0.8295], ["La", 0.5027, 0.8734, 0.782], ["O", 0.3179, 0.1276, 0.9615], ["Ta", 0.0931, 0.3789, 0.8353], ["O", 0.7455, 0.2673, 0.9112], ["O", 0.6424, 0.808, 0.9601], ["O", 0.3287, 0.6639, 0.6412], ["N", 0.6276, 0.6765, 0.9028], ["Ta", 0.5342, 0.4663, 0.8333], ["N", 0.4539, 0.5017, 0.9605], ["O", 0.9282, 0.8558, 0.7517], ["O", 0.054, 0.3712, 0.9144], ["O", 0.4411, 0.1073, 0.9017], ["O", 0.1673, 0.2551, 0.9398], ["N", 0.1202, 0.8538, 0.933], ["O", 0.4172, 0.9501, 0.7358], ["O", 0.4606, 0.1799, 0.6942], ["O", 0.5077, 0.4239, 0.7943], ["Ta", 0.1972, 0.7247, 0.8465], ["Ta", 0.6735, 0.9756, 0.6667], ["N", 0.8596, 0.0253, 0.6838], ["O", 0.8786, 0.2306, 0.9612], ["N", 0.8789, 0.0516, 0.9002], ["Ta", 0.3928, 0.2757, 0.8945], ["O", 0.7774, 0.8556, 0.8454], ["La", 0.3521, 0.8615, 0.9269], ["O", 0.8131, 0.1533, 0.6427], ["N", 0.5537, 0.8454, 0.8795], ["O", 0.1807, 0.3899, 0.7997], ["O", 0.9118, 0.3666, 0.6809], ["N", 0.4713, 0.3046, 0.8557], ["Ta", 0.2281, 0.7821, 0.7375], ["Ta", 0.3283, 0.2534, 0.7217], ["O", 0.9964, 0.9991, 0.9605], ["Ta", 0.4523, 0.648, 0.8862], ["Ta", 0.8379, 0.9225, 0.7841], ["O", 0.7289, 0.5801, 0.8386], ["Ta", 0.6186, 0.3856, 0.7662], ["O", 0.2349, 0.7565, 0.6967], ["O", 0.4185, 0.3836, 0.6916], ["N", 0.0886, 0.1219, 0.7723], ["N", 0.6919, 0.8417, 0.6427], ["O", 0.0227, 0.6974, 0.8373], ["O", 0.2736, 0.0612, 0.8189], ["Ta", 0.7461, 0.8757, 0.8844], ["O", 0.679, 0.1168, 0.7034], ["Ta", 0.885, 0.7584, 0.8453], ["O", 0.9417, 0.5527, 0.91], ["O", 0.8129, 0.5444, 0.6976], ["O", 0.1939, 0.5555, 0.8552], ["N", 0.0952, 0.2491, 0.8582], ["O", 0.5135, 0.977, 0.642], ["O", 0.6506, 0.1065, 0.7636], ["O", 0.4496, 0.5633, 0.8469], ["Ta", 0.8584, 0.8381, 0.6583], ["N", 0.0109, 0.2318, 0.7166], ["O", 0.3379, 0.4175, 0.8976], ["O", 0.0083, 0.9775, 0.6388], ["O", 0.7058, 0.569, 0.7503], ["N", 0.8062, 0.6654, 0.9542], ["Ta", 0.2827, 0.4587, 0.9393], ["N", 0.8998, 0.7891, 0.886], ["Ta", 0.971, 0.2417, 0.6722], ["Ta", 0.0614, 0.204, 0.8986], ["O", 0.7061, 0.3215, 0.7368], ["O", 0.4959, 0.4729, 0.6391], ["O", 0.5228, 0.0548, 0.9566], ["O", 0.2004, 0.895, 0.7662], ["O", 0.6049, 0.0749, 0.8183], ["Ta", 0.9657, 0.0069, 0.7194], ["N", 0.8156, 0.0064, 0.7465], ["O", 0.1967, 0.4811, 0.9719], ["O", 0.7099, 0.3476, 0.7954], ["O", 0.2978, 0.7974, 0.9734], ["N", 0.6705, 0.3532, 0.6446], ["Ta", 0.8692, 0.6803, 0.7277], ["O", 0.0241, 0.6666, 0.7376], ["N", 0.8401, 0.6651, 0.6435], ["O", 0.7073, 0.3433, 0.9621], ["N", 0.446, 0.2272, 0.7507], ["La", 0.4441, 0.0624, 0.8501], ["Ta", 0.586, 0.2257, 0.9322], ["Ta", 0.8283, 0.1779, 0.7347], ["O", 0.2818, 0.3756, 0.7416], ["Ta", 0.7744, 0.2097, 0.7997], ["O", 0.9874, 0.5255, 0.9629], ["Ta", 0.8457, 0.4944, 0.6605], ["Ta", 0.1453, 0.9946, 0.7904], ["O", 0.2909, 0.6891, 0.7583], ["Ta", 0.1557, 0.045, 0.9394], ["Ta", 0.5402, 0.1417, 0.7258]]}, "definitions": "The barrier for holes is the channel's valence edge less the insulator's, and that for electrons is the insulator's conduction edge less the channel's. By our own rule, the glass's valence edge passes over one filled level for every 20 anions, which in oxides usually puts it 0.2 to 0.7 eV under the highest, and with nitrogen can put it further. Its conduction edge passes over up to as many empty levels that are spread over fewer than ten atoms.", "run_times": ["r²SCAN and HSE06 on the channel's crystal (4 atoms): 11 s on 16 vCPUs (Intel Xeon).", "melt, quench and vibrations of the glass with PET-MAD, 6 runs (99 atoms): 2,237 to 3,232 s each on 4 vCPUs (AMD EPYC).", "r²SCAN relaxation of the glass in the DFT code, 6 runs (99 atoms): 227 to 2,453 s each on 16 vCPUs (AMD EPYC, Intel Xeon).", "levels of the glass in the DFT code, once with HSE06 and twice with dielectric-dependent PBE0, 6 runs (99 atoms): 303 to 425 s each on 16 vCPUs (Intel Xeon).", "melt and quench of the insulator on the channel with PET-MAD, 10 runs (281 atoms): 1,267 to 1,944 s each on 16 vCPUs (AMD EPYC).", "r²SCAN relaxation of the stack in the DFT code, 10 runs (371 atoms): 346 to 812 s each on 16 vCPUs (AMD EPYC, Intel Xeon)."]}